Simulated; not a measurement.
{"subject": "Diffusion of one Co adatom on Co(0001) with Sn in a quarter of its top layer", "series": ["Adatoms on Co(0001) with Sn in a quarter of its top layer, in which the adatom changes", "Co adatoms on Co(0001), with a solute in a quarter of its top layer, in which the solute changes"], "substrate": "The cell has Co₆₀Sn₄ and one adatom, in 10.06 × 10.06 Å at 60°, and is 22.0 Å high. It was cut from the hcp crystal (a = 2.516 Å in RPBE, and r²SCAN+rVV10's c/a of 1.626), with close-packed rows along x, and its lowest 32 atoms are held. The added element's arrangement is a chosen model, p(2×2), and wasn't compared with others, such as mixed, clustered or misfitted ones. In RPBE the slab's moments of over 0.3 μB are all parallel. The clean slab was relaxed in each semilocal method, also from one random shake, which found nothing lower by over 0.02 eV. No other reconstruction was tried, whatever the real face does.", "method": {"RPBE": "Plane-wave PAW in the DFT code, with a cutoff of 420 eV (the middle of a smooth one), 3 × 3 k-points centred on Γ, Gaussian smearing of 0.15 eV extrapolated to zero, and a dipole correction. Spin is collinear, with a free moment. Each site and saddle is converged to 0.03 eV/Å on DFT's own forces, and each saddle's DFT curvature along its path is negative or nearly zero, unless a doubt says otherwise. Forces had an SCF tolerance of 1e-6 eV an atom, which is looser than the default. Each energy had the default, and the program's search for lower electronic states. In a magnetic slab that search keeps the order of the slab's moments.", "r²SCAN+rVV10": "Converged in the same way at its own lattice constant (-2.1%), with a cutoff of 510 eV. RPBE's points didn't give its barriers, so it had a search of its own, from those paths.", "search": "The learned potential PET-OMat-S v1.0.0, corrected to this case's 27 RPBE points, proposed the structures. From 9 unlike places it found 2 sites and traced 1 path between sites, and 5 exchanges with one surface atom, of which DFT followed the lowest if it came within about 0.6 eV of the hops. Every energy here is DFT's, but which sites a saddle joins, and the stability of each point in other directions, rest on that corrected potential.", "left_out": "The energies have no zero-point or thermal part, and no spin–orbit coupling. The cell is neutral, and the surface has no defects but those named."}, "known_errors": ["No measurement on a strained, capped, alloyed or partly covered metal was compared. Against 87 measured barriers on flat faces, mostly of metals, r²SCAN+rVV10's median error is 26% (0.08 eV), more often too high than too low, which misses our mark of 20%. Between cases that share an adatom or a substrate and differ by over 0.1 eV, it has the right order in 169 of 186 pairs, with a mean error of 47% of the mean difference. The measurements have errors too, and those of different laboratories sometimes differ severalfold. On the 67 that all three have, the median errors are 25% in r²SCAN+rVV10, 26% in PBEsol and 19% in RPBE.", "Against 26 measured adsorption energies of metal atoms, nearly all on metals, r²SCAN+rVV10's median error is 26% (0.53 eV; always guessing the measured median gives 15%), and it binds too strongly in 21. That misses our mark of 10%.", "A harder search from other starts, begun on another potential, was made for 24 random cases of this sort. It changed none of 31 barriers by over 0.03 eV, and 2 more had a value in only one of the searches. Rearranged structures are only met by chance, and it met one over 0.1 eV below the usual search's lowest in 1 of those cases. In one its lowest site was 1.6 eV (20%) higher.", "In 15 random cases on flat metals, two more layers with a finer k-mesh and more vacuum changed barriers by a mean of 0.01 eV (2% of their mean size) and at most 0.03 eV, and adsorption energies by a mean of 0.04 eV (1% or less of their mean size) and at most 0.14 eV. In 1 case the larger cell gave no barrier. In one more the two cells' lowest sites were unlike structures, 2.8 eV apart.", "In 11 random cases on flat metals, a wider cell changed barriers by a mean of 0.01 eV (3% of their mean size) and at most 0.07 eV, and adsorption energies by a mean of 0.04 eV (1% of their mean size) and at most 0.11 eV. In one more the two cells' lowest sites were unlike structures, 1.1 eV apart."], "meanings": "An adsorption energy is from the clean slab and the free atom, and is negative where the atom binds. A barrier for hopping is the highest saddle on the lowest route that was found from the adatom's lowest site to a copy of it, less that site's energy. A structure counts as rearranged, and not as a site, if an atom of the slab has left its place, or if the adatom lies over 2 Å below where it would touch the slab from above (by covalent radii). In an exchange the adatom takes a surface atom's place, and that atom becomes the adatom. Its barrier also counts from the lowest site.", "energies_eV": {"barrier for hopping, in the easiest direction": {"RPBE": 0.604, "r²SCAN+rVV10": 0.486}, "barrier for exchange with a surface atom": {"RPBE": 1.167}, "adsorption energy": {"RPBE": -3.155, "r²SCAN+rVV10": -3.658}, "energy after an exchange, from the adatom's lowest site": {"RPBE": -1.053}}, "rates_per_second": {"about": "At 25, 100, 250 and 400 °C, for crossing one copy of that saddle from the site that its barrier counts from, by transition-state theory with no tunnelling or recrossing. Every method takes RPBE's prefactors, which treat the adatom alone, on a held slab, as a quantum harmonic oscillator. The prefactors haven't been checked against measurements, and an error of 0.1 eV in a barrier changes a rate 49-fold at 25 °C and 5.6-fold at 400 °C.", "hopping, in the easiest direction": {"prefactor": "2.7e12, 2.7e12, 2.7e12, 2.7e12 (from vibrations of 3.2, 3.2 and 6.3 THz at the site, and 3.7 and 6.5 THz across the saddle)", "RPBE": "1.7e2, 1.9e4, 4.1e6, 8.1e7", "r²SCAN+rVV10": "1.6e4, 7.4e5, 5.6e7, 6.2e8"}, "exchange with a surface atom": {"prefactor": "2.7e12, 2.7e12, 2.7e12, 2.7e12 (assumed to be that for hopping in the easiest direction, so these rates may be tenfold off or more)", "RPBE": "5.1e-8, 4.7e-4, 1.5e1, 4.9e3"}}, "routes_in_RPBE": {"barrier for hopping, in the easiest direction": "Routes of this height span the whole plane. On the corrected potential one of them has 2 moves, of 2.9 and 2.9 Å, and advances by (5.0, 0.0) Å.", "barrier for exchange with a surface atom": "On the corrected potential the Sn atom that is pushed out ends 4.2 Å from where the adatom was."}, "sites_and_saddles_in_RPBE": {"lowest site": {"place": "an hcp hollow (above an atom of the second layer)", "nearest_neighbours_A": "3 Co at 2.30", "height_over_the_clean_slab's_outermost_atom_A": 0.85, "most_displaced_atom_of_the_slab": "Sn, by 0.13 Å", "adatom's_Bader_charge_e": 0.0, "adatom's_Hirshfeld_moment_muB_along_the_top_layer's": 1.95, "change_in_the_work_function_eV": -0.22, "atoms_around_the_adatom_A": "Co 0.00 0.00 0.00; Co 0.00 1.53 -1.73; Co 1.32 -0.76 -1.73; Co -1.32 -0.77 -1.73; Sn 2.51 1.45 -0.72; Sn -2.51 1.45 -0.72; Sn 0.00 -2.90 -0.73; Co 0.00 0.00 -3.68"}, "saddle of the hop": {"energy_over_the_lowest_site_eV": 0.604, "place": "the site atop an atom", "nearest_neighbours_A": "1 Co at 2.15, 1 Sn at 2.67, 1 Sn at 2.68", "height_over_the_clean_slab's_outermost_atom_A": 1.05, "most_displaced_atom_of_the_slab": "Sn, by 0.26 Å", "adatom's_Bader_charge_e": 0.07, "adatom's_Hirshfeld_moment_muB_along_the_top_layer's": 1.82, "change_in_the_work_function_eV": -0.2, "adatom's_rough_share_of_the_motion_along_the_path": 0.93, "atoms_around_the_adatom_A": "Co 0.00 0.00 0.00; Co 0.00 0.00 -2.15; Sn -1.26 2.22 -0.80; Sn 1.29 -2.21 -0.80; Co -2.47 0.04 -1.87; Co -1.20 -2.16 -1.87; Co 1.22 2.17 -1.87; Co 2.49 -0.03 -1.87"}, "saddle of the exchange": {"energy_over_the_lowest_site_eV": 1.167, "nearest_neighbours_A": "2 Co at 2.23, 1 Sn at 2.50", "height_over_the_clean_slab's_outermost_atom_A": 0.46, "most_displaced_atom_of_the_slab": "Sn, by 1.66 Å, with its neighbours 1 Co at 2.50, 2 Co at 2.58 Å", "adatom's_Bader_charge_e": -0.02, "adatom's_Hirshfeld_moment_muB_along_the_top_layer's": 1.87, "change_in_the_work_function_eV": -0.05, "adatom's_rough_share_of_the_motion_along_the_path": 0.7, "atoms_around_the_adatom_A": "Co 0.00 0.00 0.00; Co 0.32 1.71 -1.40; Co 1.64 -0.57 -1.40; Sn -2.09 -1.22 0.63; Co 0.10 -2.47 -1.22; Co -2.09 1.32 -1.22; Co 0.19 0.11 -3.23; Co 2.81 1.62 -1.33; Co -3.59 -0.62 -1.39; Co -2.33 -2.80 -1.39; Co -2.28 0.12 -3.29; Co -1.04 -2.03 -3.29; Co -1.01 3.74 -1.34; Co 2.73 -2.75 -1.34; Sn 1.52 3.79 -0.36; Sn 4.04 -0.58 -0.37; Co -1.02 2.30 -3.32; Co 1.48 -2.03 -3.32"}, "end of the exchange": {"energy_over_the_lowest_site_eV": -1.053, "nearest_neighbours_A": "1 Co at 2.42, 2 Co at 2.43, 2 Co at 2.45, 2 Co at 2.46, 2 Co at 2.52, 1 Sn at 2.59", "height_over_the_clean_slab's_outermost_atom_A": -0.9, "most_displaced_atom_of_the_slab": "Sn, by 1.84 Å, with its neighbours 1 Co at 2.59, 1 Co at 2.67, 1 Co at 2.68 Å", "place": "in the place of the atom that it pushed out", "adatom's_Bader_charge_e": -0.17, "adatom's_Hirshfeld_moment_muB_along_the_top_layer's": 1.49, "change_in_the_work_function_eV": 0.04, "atoms_around_the_adatom_A": "Co 0.00 0.00 0.00; Co 1.25 0.72 -1.95; Co -0.03 -1.48 -1.93; Co -1.29 0.71 -1.93; Co 1.21 2.13 0.05; Co 2.45 -0.02 0.05; Co -1.26 2.11 0.07; Co 1.20 -2.14 0.08; Co -2.51 -0.01 0.08; Co -1.27 -2.18 0.07; Sn -1.09 -0.65 2.25; Co -0.02 2.88 -1.93; Co 2.49 -1.46 -1.93; Co -2.53 -1.46 -1.93; Co -0.02 -0.01 -3.99"}, "other site 1": {"energy_over_the_lowest_site_eV": 0.021, "place": "an fcc hollow (above no atom of the second layer)", "nearest_neighbours_A": "3 Co at 2.31", "height_over_the_clean_slab's_outermost_atom_A": 0.86, "most_displaced_atom_of_the_slab": "Sn, by 0.12 Å", "adatom's_Bader_charge_e": 0.01, "adatom's_Hirshfeld_moment_muB_along_the_top_layer's": 1.95, "change_in_the_work_function_eV": -0.22, "atoms_around_the_adatom_A": "Co 0.00 0.00 0.00; Co 1.32 0.76 -1.74; Co 0.00 -1.52 -1.73; Co -1.32 0.76 -1.73; Sn 2.51 -1.45 -0.74; Sn 0.00 2.90 -0.74; Sn -2.51 -1.45 -0.74; Co 1.27 -0.73 -3.69; Co 0.00 1.47 -3.69; Co -1.27 -0.73 -3.69"}}, "in_the_other_searches": {"r²SCAN+rVV10": {"lowest site": {"place": "an fcc hollow (above no atom of the second layer)", "nearest_neighbours_A": "1 Co at 2.34, 2 Co at 2.35, 3 Sn at 2.93", "size_of_the_adatom's_moment_muB": 2.09}, "saddle of the easiest hop": {"place": "the site atop an atom", "nearest_neighbours_A": "1 Co at 2.19, 2 Sn at 2.65", "size_of_the_adatom's_moment_muB": 2.07}}}, "clean_surface": {"work_function_eV": {"RPBE": 4.14, "r²SCAN+rVV10": 4.46}, "largest_Hirshfeld_moment_of_an_atom_muB": {"RPBE": 1.81, "r²SCAN+rVV10": 1.83}}, "free_atom": {"moment_muB": {"RPBE": 3.0, "r²SCAN+rVV10": 3.0}}, "run_times": ["r²SCAN+rVV10 relaxation of a bulk metal in the DFT code (2 atoms): 14 s on 8 vCPUs (AMD EPYC).", "r²SCAN+rVV10 relaxation of a clean slab (64 atoms): 506 s on 16 vCPUs (AMD EPYC).", "RPBE relaxation of a bulk metal in the DFT code (2 atoms): 13 s on 8 vCPUs (AMD EPYC).", "RPBE relaxation of a clean slab, 2 runs (64 atoms): 75 to 269 s each on 16 vCPUs (Intel Xeon).", "search for sites and paths on the learned potential PET-OMat-S v1.0.0 (65 atoms): 145 s on 8 vCPUs (AMD EPYC).", "RPBE single points that steer the search in the DFT code, 7 runs (65 atoms): 77 to 318 s each on 16 vCPUs (AMD EPYC, Intel Xeon, Intel Xeon 6975P-C, Intel Xeon Platinum 8375C).", "search for sites and paths on the learned potential PET-OMat-S v1.0.0, corrected to the DFT points so far, 6 runs (65 atoms): 184 to 379 s each on 8 vCPUs (AMD EPYC, Intel Xeon).", "RPBE points that settle a minimum, and its search for lower states, in the DFT code, 3 runs (65 atoms): 162 to 476 s each on 16 vCPUs (AMD EPYC, Intel Xeon).", "RPBE points that settle a saddle, and its search for lower states, in the DFT code, 3 runs (65 atoms): 400 to 558 s each on 16 vCPUs (AMD EPYC, Intel Xeon).", "RPBE single point of a clean slab, with the search for lower states, in the DFT code (64 atoms): 330 s on 16 vCPUs (AMD EPYC).", "RPBE states of a free atom in the DFT code (1 atoms): 30 s on 8 vCPUs (AMD EPYC).", "RPBE single points for the adatom's vibrations in the DFT code, 2 runs (65 atoms): 219 to 442 s each on 16 vCPUs (AMD EPYC, AMD EPYC 9755).", "r²SCAN+rVV10 single point of a clean slab, with the search for lower states, in the DFT code (64 atoms): 365 s on 16 vCPUs (AMD EPYC).", "r²SCAN+rVV10 states of a free atom in the DFT code (1 atoms): 152 s on 8 vCPUs (AMD EPYC).", "r²SCAN+rVV10 points that settle a minimum, and its search for lower states, in the DFT code, 2 runs (65 atoms): 984 to 6,010 s each on 16 vCPUs (Intel Xeon).", "r²SCAN+rVV10 points that settle a saddle, and its search for lower states, in the DFT code, 2 runs (65 atoms): 1,282 to 16,408 s each on 16 vCPUs (AMD EPYC 9755, Intel Xeon).", "r²SCAN+rVV10 single points that steer the search in the DFT code, 3 runs (65 atoms): 272 to 437 s each on 16 vCPUs (AMD EPYC 9755, Intel Xeon)."]}